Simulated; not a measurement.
{"formula": "LiSr2Fe2N3", "space_group": "C2/c", "property": "phonon spectrum", "method": {"name": "harmonic phonons by finite displacements in r²SCAN", "program": "The DFT code for the forces and phonopy 4.13 for the interpolation, with our own scripts for the force constants and sums", "known_error": "In our tests of r²SCAN on magnetic insulators, mostly with a U, the highest optical frequency at Γ, without any longitudinal shift, was typically 1% from the measured one and at worst 35% (17 crystals), and the entropy, which lacks the spins' part, up to 22% too low (4)."}, "notes": ["The force constants are from frozen waves at 6 distinct wavevectors, on a superlattice that is at least 13 Å across.", "The LO–TO splitting is from Born charges and ε∞ found by perturbation theory with PBEsol+U, on the crystal as relaxed in PBEsol+U, with a U of 3.5 eV on Fe, so the longitudinal modes and the highest frequency are less sure than the rest.", "The optical frequencies at Γ are without the shift of the longitudinal modes.", "The sums over the modes are given whether or not the crystal survives to each temperature, and leave out anharmonicity, thermal expansion and the spins' part.", "An instability between the calculated wavevectors could be missed, as could a weak one to a uniform strain.", "The Debye temperature is that of a Debye spectrum with the same mean frequency, and can lie far from the usual one, which rests on the sound waves.", "The dispersion's lines are in the reciprocal axes of the conventional cell, and run from Γ up to the wave that doubles the primitive cell. A point with * is interpolated, which is least sure for the lowest branches, and can make a real mode imaginary. At ζ = 0 the longitudinal modes have their shift for that direction.", "Wavevectors q are in the reciprocal axes of the conventional cell. After ≡ comes the shortest equivalent one.", "The remaining notes are on the crystal's structure and ground state.", "r²SCAN can choose the wrong magnetic order, or give one to a crystal that really has none."], "caution": "The crystal's structure or ground state is in some doubt; see the notes after the results.", "values": {"has_imaginary_modes": false, "highest_frequency_cm-1": 676, "optical_frequencies_at_gamma_cm-1": [109, 117, 117, 122, 127, 129, 140, 140, 144, 151, 157, 166, 182, 196, 197, 199, 205, 208, 211, 216, 243, 250, 291, 296, 309, 310, 314, 332, 335, 343, 376, 461, 470, 479, 493, 569, 571, 584, 594, 599, 607, 607, 618, 635, 655], "highest_longitudinal_frequency_at_gamma_cm-1": 676, "frequencies_at_zone_boundary_cm-1": {"q = (1, 0, 0) ≡ (0, 1, 0)": [63, 83, 84, 104, 110, 112, 123, 132, 132, 137, 146, 152, 161, 163, 169, 178, 192, 193, 193, 208, 209, 216, 229, 236, 254, 300, 300, 302, 306, 311, 329, 337, 346, 375, 464, 469, 485, 490, 573, 576, 583, 592, 599, 606, 625, 627, 651, 668], "q = (0, 0, 1/2)": [72, 72, 83, 83, 112, 112, 129, 129, 136, 136, 138, 138, 148, 148, 163, 163, 185, 185, 195, 195, 225, 225, 232, 232, 271, 271, 299, 299, 315, 315, 337, 337, 364, 364, 469, 469, 485, 485, 576, 576, 591, 591, 600, 600, 619, 619, 644, 644], "q = (1/2, 1/2, 1/2)": [77, 91, 96, 98, 105, 113, 114, 122, 122, 127, 134, 142, 155, 159, 171, 180, 192, 194, 197, 199, 205, 218, 226, 238, 246, 291, 303, 309, 310, 319, 333, 338, 352, 376, 466, 471, 480, 491, 561, 582, 588, 595, 602, 612, 616, 635, 637, 646], "q = (1/2, 1/2, 0)": [82, 85, 89, 93, 112, 113, 119, 125, 137, 137, 142, 143, 149, 151, 158, 163, 182, 186, 192, 195, 226, 227, 244, 249, 258, 274, 296, 300, 308, 310, 338, 340, 362, 363, 470, 474, 484, 491, 567, 577, 586, 593, 607, 615, 616, 625, 632, 650], "q = (1, 0, 1/2) ≡ (0, 1, 1/2)": [94, 94, 107, 107, 112, 112, 122, 122, 134, 134, 139, 139, 155, 155, 160, 160, 184, 184, 190, 190, 221, 221, 244, 244, 275, 275, 303, 303, 308, 308, 334, 334, 365, 365, 472, 472, 481, 481, 585, 585, 590, 590, 599, 599, 611, 611, 653, 653]}, "dispersion_cm-1": {"(ζ, 0, 0)": {"ζ = 0": [0, 0, 0, 109, 117, 117, 122, 127, 135, 140, 144, 151, 157, 160, 166, 182, 196, 197, 199, 205, 208, 211, 216, 250, 252, 291, 296, 309, 310, 314, 332, 335, 346, 376, 461, 479, 493, 506, 569, 574, 584, 599, 607, 607, 609, 620, 635, 655], "ζ = 1/2*": [70, 80, 98, 107, 113, 114, 114, 122, 126, 132, 139, 149, 153, 159, 163, 165, 183, 183, 189, 195, 225, 227, 244, 249, 258, 272, 296, 301, 306, 311, 339, 339, 362, 363, 470, 473, 488, 490, 572, 573, 587, 592, 609, 612, 616, 626, 628, 651], "ζ = 1": [63, 83, 84, 104, 110, 112, 123, 132, 132, 137, 146, 152, 161, 163, 169, 178, 192, 193, 193, 208, 209, 216, 229, 236, 254, 300, 300, 302, 306, 311, 329, 337, 346, 375, 464, 469, 485, 490, 573, 576, 583, 592, 599, 606, 625, 627, 651, 668]}, "(0, ζ, 0)": {"ζ = 0": [0, 0, 0, 109, 117, 117, 122, 127, 129, 140, 140, 144, 151, 158, 166, 187, 196, 197, 203, 208, 211, 216, 239, 243, 250, 291, 296, 309, 311, 313, 332, 335, 343, 379, 461, 470, 479, 493, 571, 572, 584, 594, 599, 607, 618, 635, 655, 676], "ζ = 1/2*": [36, 52, 89, 104, 110, 113, 120, 122, 129, 140, 141, 149, 151, 157, 167, 188, 194, 198, 201, 209, 216, 220, 221, 242, 251, 295, 295, 306, 310, 312, 331, 336, 345, 377, 463, 470, 481, 492, 572, 574, 583, 594, 599, 607, 620, 632, 652, 672], "ζ = 1": [63, 83, 84, 104, 110, 112, 123, 132, 132, 137, 146, 152, 161, 163, 169, 178, 192, 193, 193, 208, 209, 216, 229, 236, 254, 300, 300, 302, 306, 311, 329, 337, 346, 375, 464, 469, 485, 490, 573, 576, 583, 592, 599, 606, 625, 627, 651, 668]}, "(0, 0, ζ)": {"ζ = 0": [0, 0, 0, 109, 117, 117, 122, 127, 132, 140, 144, 151, 157, 163, 166, 182, 196, 197, 199, 205, 208, 211, 216, 248, 250, 291, 296, 309, 310, 314, 332, 335, 345, 376, 461, 479, 482, 493, 569, 582, 584, 596, 599, 607, 607, 634, 635, 655], "ζ = 1/4*": [38, 44, 62, 102, 107, 117, 124, 130, 136, 139, 143, 146, 148, 162, 163, 178, 182, 192, 196, 196, 218, 223, 228, 241, 254, 283, 296, 302, 312, 317, 333, 339, 353, 372, 463, 476, 483, 490, 572, 580, 586, 595, 598, 605, 612, 628, 637, 652], "ζ = 1/2": [72, 72, 83, 83, 112, 112, 129, 129, 136, 136, 138, 138, 148, 148, 163, 163, 185, 185, 195, 195, 225, 225, 232, 232, 271, 271, 299, 299, 315, 315, 337, 337, 364, 364, 469, 469, 485, 485, 576, 576, 591, 591, 600, 600, 619, 619, 644, 644]}}, "density_of_states": {"bin_width_cm-1": 40, "percent_of_modes": [0, 3, 11, 15, 12, 7, 5, 10, 6, 2, 0, 5, 3, 0, 9, 9, 3]}, "mean_frequency_cm-1": 309, "mean_frequency_by_element_cm-1": {"Li": 397, "Sr": 133, "Fe": 245, "N": 440}, "debye_temperature_of_the_mean_frequency_K": 593, "widest_gap_cm-1": 82, "branch_groups": [{"branches": 30, "range_cm-1": [0, 321], "kinetic_energy_percent": {"Sr": 40, "Fe": 34, "N": 19}}, {"branches": 4, "range_cm-1": [329, 379], "kinetic_energy_percent": {"Li": 51, "N": 42}}, {"branches": 4, "range_cm-1": [461, 512], "kinetic_energy_percent": {"N": 87, "Fe": 12}}, {"branches": 10, "range_cm-1": [561, 676], "kinetic_energy_percent": {"N": 72, "Li": 17, "Fe": 11}}], "zero_point_energy_meV_per_atom": 57.5, "vibrational_free_energy_meV_per_atom": {"50 K": 57, "100 K": 55, "200 K": 44, "298 K": 25, "600 K": -73, "1000 K": -258}, "vibrational_entropy_J_per_K_mol_atoms": {"50 K": 1.5, "100 K": 6.1, "200 K": 15.3, "298 K": 22.7, "600 K": 38.1, "1000 K": 50.4}, "isochoric_heat_capacity_J_per_K_mol_atoms": {"50 K": 3.7, "100 K": 9.8, "200 K": 16.8, "298 K": 20.2, "600 K": 23.5, "1000 K": 24.4}, "isochoric_specific_heat_at_298_K_J_per_g_K": 0.481, "mean_on_site_force_constant_N_per_m": {"Li": 73, "Sr": 102, "Fe": 263, "N": 182}, "rms_displacement_along_one_axis_at_298_K_Å": {"Li": 0.116, "Sr": 0.084, "Fe": 0.076, "N": 0.09}, "rms_displacement_along_one_axis_at_0_K_Å": {"Li": 0.084, "Sr": 0.04, "Fe": 0.041, "N": 0.059}, "rms_displacement_by_axis_at_298_K_Å": {"Li": {"a": 0.116, "b": 0.126, "c": 0.107}, "Sr": {"a": 0.087, "b": 0.08, "c": 0.086}, "Fe": {"a": 0.076, "b": 0.072, "c": 0.08}, "N": {"a": 0.094, "b": 0.078, "c": 0.095}}}, "structure": {"cell": {"a": 6.56, "b": 11.387, "c": 6.558, "beta": 93.45}, "sites": [["Li", "4e", 0, 0.1855, 0.25], ["Sr", "8f", 0.2452, 0.0664, 0.901], ["Fe", "8f", 0.1305, 0.2956, 0.6076], ["N", "4e", 0, 0.5878, 0.25], ["N", "8f", 0.1375, 0.1389, 0.5152]], "relaxed_in": "r²SCAN", "starting_structure": "a calculated one from the Materials Project"}, "ground_state": {"method": "r²SCAN", "program": "dft", "energy_above_hull_meV_per_atom": 0, "magnetic_order": "antiferromagnetic"}, "notes_on_the_results": {"notes": ["The zone's boundary is listed only where a wave doubles the cell. The softest mode there has 78% of its kinetic energy on Sr and 13% on N.", "The forces are those of its calculated antiferromagnetic order at 0 K.", "The remaining notes are on the crystal's structure and ground state.", "Without a U, the gap in r²SCAN of a compound with moments on an open d shell can be several times too narrow."]}, "run_times": {"this_property": ["r²SCAN single point, 112 runs (spin-polarised): from 33 s (16 atoms, 256 k-points) to 3.0 min (32 atoms, 128 k-points) on 16 vCPUs, summing to 3.4 h.", "PBEsol+U single point, 4 runs (16 atoms, spin-polarised): from 12 s (3×3×3 k-mesh, light settings) to 21 s (36 k-points) on 4 vCPUs (AMD EPYC), summing to 65 s.", "PBEsol+U single point, 2 runs (16 atoms, spin-polarised): 23 s (180 k-points) and 24 s (192 k-points) on 16 vCPUs (AMD EPYC).", "PBEsol+U search for the lowest filling of the orbitals, 2 runs (16 atoms, 12 k-points, spin-polarised, light settings): 11 s each on 4 vCPUs (AMD EPYC).", "PBEsol+U relaxation (16 atoms, 90 k-points, spin-polarised, 6 steps): 25 s on 16 vCPUs (AMD EPYC).", "PBEsol+U single point with band energies, 4 runs (16 atoms, 180 k-points, spin-polarised): from 21 s (bands at 17 k-points) to 48 s (bands at 151 k-points) on 16 vCPUs (AMD EPYC), summing to 1.9 min.", "PBEsol+U DFPT permittivity and Born charges with their ground state (16 atoms, 96 k-points, further k-points of its own for the field's response, spin-polarised): 96 s on 16 vCPUs (AMD EPYC).", "phonopy, phonon spectrum and thermal properties from given force constants (16 atoms): 6 s on 4 vCPUs (AMD EPYC).", "phonopy, phonon density of states from given force constants (16 atoms): 3 s on 4 vCPUs (AMD EPYC).", "phonopy, phonon dispersion from given force constants (16 atoms): 1 s on 4 vCPUs (AMD EPYC).", "Together these used 56 vCPU-hours."]}}